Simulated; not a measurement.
{"formula": "BaAg2Au2", "space_group": "I4/mmm", "property": "orbital make-up of the electronic states", "method": {"name": "r²SCAN, with Löwdin's projections of the states", "program": "our DFT code", "known_error": "In our tests on 61 crystals, our DFT code and VASP agreed within 0.05 eV on a centre and 1 point on a share nine times in ten, but another choice of orbitals often changes a share by 10 to 60% of itself, and typically moves a centre by 0.1 eV, or by 0.3 for an early metal's d and 0.7 for a metal's p."}, "notes": ["Our DFT code projects the states on free atoms' orbitals, made orthogonal by Löwdin's method, and our own script averages over energy, so counts and shares are approximate.", "A shell's centre is the mean energy of the middle 80% of its filled states, over all its element's atoms, and its marks are the means around their 10% and 90% points. Its count includes its share of the bonds, so a formally empty shell has one too.", "Energies are from the Fermi level, and states are counted down to −12 eV, or −17 for Ba 5p. A shell may have gaps between its marks, so its centre is a mean and needn't be a level. Weight in a distant band can pull a mark far out, and the centre too.", "Densities of states are of both spins, and are converged to about 5%, except beside narrow peaks and in dips. Those at the Fermi level are averaged over about 0.1 eV, so beside a steep edge they take in its tail.", "The empty d shell of Ba is projected on for the shares, and not for the counts.", "The d shell of Ba is wide enough to take in part of the neighbours' states, so its weight at the Fermi level can be too high.", "These states are calculated without spin–orbit coupling, which would split Au 5d and Ba 5p."], "caution": "Some of these results are doubtful; see the notes after them.", "values": {"filled_shells": {"Ba 5p": {"electrons_per_atom": 6.0, "centre_eV": -13.89, "lower_mark_eV": -14.0, "upper_mark_eV": -13.6}, "Ag 4d": {"electrons_per_atom": 9.9, "centre_eV": -4.59, "lower_mark_eV": -5.7, "upper_mark_eV": -3.3}, "Au 5d": {"electrons_per_atom": 9.8, "centre_eV": -4.51, "lower_mark_eV": -5.7, "upper_mark_eV": -3.1}}, "states_at_the_fermi_level_per_eV_per_atom": 0.34, "mean_states_per_eV_per_atom_in_ranges_from_the_fermi_level": {"−1.5 to 0 eV": 0.26, "−0.3 to 0 eV": 0.27, "0 to 0.3 eV": 0.4, "0 to 1.5 eV": 0.46}, "shares_at_the_fermi_level_percent": {"Ba 5d": 31, "Au 5d": 7, "Ag 4d": 6, "the rest": 56}, "states_at_the_fermi_level_per_eV_per_atom_of_its_element": {"Ba 5d": 0.53, "Ag 4d": 0.047, "Au 5d": 0.058}}, "structure": {"cell": {"a": 4.421, "c": 12.396}, "sites": [["Ba", "2a", 0, 0, 0], ["Ag", "4d", 0, 0.5, 0.25], ["Au", "4e", 0, 0, 0.39]], "relaxed_in": "r²SCAN", "starting_structure": "a calculated one from the Open Quantum Materials Database"}, "ground_state": {"method": "r²SCAN", "program": "our DFT code", "energy_above_hull_meV_per_atom": 70, "magnetic_order": "none"}, "notes_on_the_results": {"notes": ["Within 1.5 eV of the Fermi level the density of states, per eV and atom and averaged over about 0.1 eV, is highest (0.58) at +1.15 eV. Within 1.5 eV of the Fermi level it is lowest (0.17) at the lower end of that range.", "The rest of the states lies in shells that aren't named, such as most elements' outer s, or in no orbital, as between the atoms. At the Fermi level it is so large that the named shells are a poor description. Most metals' empty p shells aren't projected on, so their neighbours' counts and shares take in part of that weight."]}, "run_times": {"this_property": ["Our DFT code, r²SCAN single point with density of states, 2 runs (5 atoms, 9×9×9 k-mesh, 16×16×16 k-mesh for the density of states): 13 s each on 16 vCPUs (AMD EPYC).", "Of these, the runs added for the analysis of the shells (methods run: r²SCAN) used 3.5 vCPU-minutes.", "Of these, the runs added for the analysis of the Fermi level (methods run: r²SCAN) used 3.5 vCPU-minutes.", "A calculation may also rest on runs that weren't added for it."]}}